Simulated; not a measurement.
{"formula": "AlPS4", "space_group": "P-1", "property": "electric field gradients and quadrupole couplings", "method": {"name": "r²SCAN+rVV10", "program": "dft", "known_error": "In our tests on 74 crystals, 83 quadrupole couplings of various elements lay typically 10% from the measured ones, and within 25% four times in five, though small ones can be far off."}, "notes": ["The gradients are for atoms at rest. Vzz is the tensor's principal value of largest size. A coupling is the size of eQVzz/h, for the isotope's tabulated quadrupole moment Q (Stone, IAEA, INDC(NDS)-0833, 2021). A site's number counts its element's sites in the structure's order.", "The remaining notes are on the crystal's structure and ground state.", "The gap in r²SCAN+rVV10 is typically 20 to 30% too narrow, by our tests."], "values": {"sites": {"Al": {"Vzz_1e21_V_per_m2": -1.16, "asymmetry": 0.69, "Vzz_axis": "at 20° to its shortest bond (to S)", "isotope": "27Al", "quadrupole_coupling_size_MHz": 4.13, "highest_NQR_line_MHz": 1.15}, "P": {"Vzz_1e21_V_per_m2": -2.87, "asymmetry": 0.58}, "S1": {"Vzz_1e21_V_per_m2": 18.3, "asymmetry": 0.56, "isotope": "33S", "quadrupole_coupling_size_MHz": 30.7, "highest_NQR_line_MHz": 16.2}, "S2": {"Vzz_1e21_V_per_m2": 15.2, "asymmetry": 0.32, "isotope": "33S", "quadrupole_coupling_size_MHz": 25.5, "highest_NQR_line_MHz": 13.0}, "S3": {"Vzz_1e21_V_per_m2": 18.3, "asymmetry": 0.57, "isotope": "33S", "quadrupole_coupling_size_MHz": 30.7, "highest_NQR_line_MHz": 16.2}, "S4": {"Vzz_1e21_V_per_m2": 15.3, "asymmetry": 0.34, "isotope": "33S", "quadrupole_coupling_size_MHz": 25.6, "highest_NQR_line_MHz": 13.1}}}, "structure": {"cell": {"a": 5.786, "b": 6.731, "c": 6.877, "alpha": 96.08, "beta": 98.06, "gamma": 90.71}, "sites": [["Al", "2i", 0.227, 0.3702, 0.368], ["P", "2i", 0.2892, 0.7164, 0.7197], ["S", "2i", 0.0587, 0.7324, 0.9129], ["S", "2i", 0.0731, 0.7235, 0.4489], ["S", "2i", 0.4413, 0.0878, 0.2562], ["S", "2i", 0.4548, 0.4409, 0.7176]], "relaxed_in": "r²SCAN+rVV10", "starting_structure": "a calculated one from the Alexandria database"}, "ground_state": {"method": "r²SCAN+rVV10", "program": "dft", "energy_above_hull_meV_per_atom": 53, "magnetic_order": "none"}, "notes_on_the_results": {"notes": ["By Löwdin's projections, Al's p orbital along the axis of Vzz holds 0.56 electrons, and the two across it 0.55 each on average. These counts move charge from anions to cations, so they compare only between sites with like neighbours, and to about 0.03 electron. In our tests an imbalance of under 0.2 electron followed the gradient poorly.", "The remaining notes are on the crystal's structure and ground state.", "The crystal lies 53 meV per atom above another structure of this formula, one built by analogy with a form of GaPS₄, in space group P2_1/c.", "Another structure of this formula, a measured one (COD 1528186) in space group P222, lies 30 meV per atom below the crystal."]}, "run_times": {"this_property": ["r²SCAN+rVV10 single point with electric field gradients (12 atoms, 160 k-points): 10 s on 16 vCPUs (Intel Xeon).", "r²SCAN+rVV10 single point (12 atoms, 160 k-points): 17 s on 16 vCPUs (Intel Xeon).", "Together these used 7.2 vCPU-minutes."]}}